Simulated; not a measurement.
{"formula": "K2PdCl4", "space_group": "P4/mmm", "property": "surface energy and band edges", "of": {"face": "(1 1 1)", "termination": "Cl, with K2PdCl2 at 1.46 Å beneath it as cut"}, "method": {"name": "r²SCAN+rVV10 on a slab, with HSE06 for the band edges that are marked so", "program": "dft", "known_error": "In our tests on ten faces, ionisation energies were on average 0.4 eV off in HSE06 and 0.8 in r²SCAN, and up to 1.1 and 1.7 too low (MgO), and seven faces' affinities 0.3 and 0.4 eV off on average, and up to 0.9 and 1.2; the surface energy is untested."}, "notes": ["The cut breaks 12.7 K–Cl (3.19 Å) bonds per nm², for the two new faces together.", "The slab is bare and stoichiometric. A learned potential (PET-OMat) chose its cut and starting positions, from which r²SCAN+rVV10 relaxed it, with its middle held. A reconstruction may have been missed.", "The remaining notes are on the crystal's structure and ground state.", "In our tests on compounds of Rh, Ir, Pd, Pt or Au with oxygen or a halogen, the gap in r²SCAN+rVV10 was typically 30 to 50% narrower than HSE06's, which may itself be too wide."], "values": {"surface_energy_J_per_m2": 0.23, "ionisation_energy_eV": 6.29, "electron_affinity_eV": 4.65, "ionisation_energy_hse06_eV": 7.22, "electron_affinity_hse06_eV": 4.14, "gap_at_face_eV": 1.64, "tensile_surface_stress_averaged_over_directions_N_per_m": 0.1, "outer_atoms_move_out_from_slab_middle_A": {"Cl": -0.06}}, "structure": {"cell": {"a": 7.002, "c": 4.008}, "sites": [["K", "2e", 0, 0.5, 0.5], ["Pd", "1a", 0, 0, 0], ["Cl", "4j", 0.2339, 0.2339, 0]], "relaxed_in": "r²SCAN+rVV10", "starting_structure": "a measured one from the Crystallography Open Database", "slab": {"atoms": 42, "thickness_A": 18.7, "surface_cell": {"a": 8.07, "b": 8.07, "gamma": 75.7}}}, "ground_state": {"method": "r²SCAN+rVV10", "program": "dft", "energy_above_hull_meV_per_atom": 0, "magnetic_order": "none"}, "run_times": {"this_property": ["The learned potential PET-OMat, first guess at the structure, which DFT may not use (7 atoms): 7 s on 4 vCPUs (AMD EPYC).", "The learned potential PET-OMat, screening and relaxations of candidate slabs, 3 runs (at most 128 atoms): from 44 s (1 face) to 3.2 min (11 faces) on 16 vCPUs, summing to 4.9 min.", "r²SCAN+rVV10 relaxation in a fixed cell, 6 runs (cell with vacuum): from 13 s (28 atoms, 6 k-points, 4 steps) to 27 s (70 atoms, 4 k-points, 2 steps) on 16 vCPUs, summing to 1.8 min.", "r²SCAN+rVV10 single point, 6 runs (cell with vacuum): from 12 s (42 atoms, 4 k-points) to 23 s (70 atoms, 9 k-points) on 16 vCPUs (AMD EPYC), summing to 92 s.", "r²SCAN+rVV10 single point, 6 runs: from 9 s (7 atoms, 72 k-points) to 36 s (28 atoms, 9 k-points, cell with vacuum) on 4 vCPUs (Intel Xeon), summing to 2.1 min.", "r²SCAN+rVV10 single point with band energies, 3 runs (9 k-points, cell with vacuum): from 27 s (42 atoms, bands at 16 k-points) to 81 s (70 atoms, bands at 14 k-points) on 16 vCPUs, summing to 2.3 min.", "r²SCAN+rVV10 single point with band energies, 2 runs (7 atoms, bands at 1 k-point): 6 s (54 k-points) and 6 s (45 k-points) on 4 vCPUs (Intel Xeon).", "HSE06 single point with band energies (7 atoms, 54 k-points, bands at 3 k-points): 11 s on 16 vCPUs (AMD EPYC).", "HSE06 single point, 3 runs (4 k-points, cell with vacuum): from 29 s (28 atoms) to 69 s (42 atoms) on 16 vCPUs, summing to 2.2 min.", "Together these used 3.6 vCPU-hours.", "These runs were for 3 cuts of its faces together."]}}